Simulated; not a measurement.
{"material": "amorphous SiO₂/largely crystalline HfO₂ with an oxide layer of 75% Tb and 25% P", "family": "dipole layers between amorphous silica and largely crystalline hafnia", "design": {"dopant": "Tb", "codopant": "P", "share": 25}, "added_cations_1e14_per_cm2": {"P": 1.81, "Tb": 5.44}, "method": "Learned potentials made this structure. NEP89 quenched the two films, and PET-MAD relaxed them, and then, with every mass set to 25 u, melted the middle of the stack at 5000 K, held it at 3200 K for 4.5 ps, cooled it to 1400 K in 9 ps and then to 100 K, and relaxed it. r²SCAN in our DFT code at 500 eV (PAW, Γ point, dipole correction) then relaxed it for up to 12 steps, towards 0.12 eV/Å. Atoms tagged 0 stayed where the potentials put them, and those tagged 2 moved as one body. The undoped stacks' and crystalline oxides' values were calculated beforehand in our DFT code, with the same PAW files. A threshold shift is the vacuum step of a blank, which is the same stack with a layer of HfO₂, less this stack's. The learned potential is poor for open 4f shells, so it melted Y in place of Tb, and only the DFT relaxation tells the two apart. There Tb is trivalent, with its 4f electrons held in the core, so their levels are left out of the gap. In trials with P alone, no chain of bonds joined the silica to the hafnia in 3 of 16 cells. The shift of such a cell is that of two separate faces with the oxide between them, and not of a bonded gate stack.", "check_against_measurements": "This method missed its check: for six elements, differences between mean shifts were 0.32 V off, where 0.25 was allowed and predicting no change gives 0.44. That supports a large change's direction, and not its size. The other quantities are unchecked. No measured shift was compared for P. No measured shift was compared for Tb.", "limits": "There is no silicon channel, gate metal or fixed charge, and the layer was put at the interface by hand. The potentials have no explicit long-range electrostatics. PET-MAD's energies favour large dipoles more than r²SCAN's do, so it probably exaggerates differences between layers. The slab's free faces can set its gap. The melt's height is fixed by an assumed volume for each oxide, which the added thickness mostly repeats.", "note": "This is one small glass. Its step scatters from glass to glass by 0.6 to 1.2 V, depending on the layer, so only the mean of many is a prediction. A state's shares are as our DFT code divides it among the atoms, and another division would give other shares.", "caution": "Some of these results are doubtful; see the notes after them.", "zero_of_the_shifts": "The blank only adds HfO₂ to HfO₂, which should shift nothing, yet its vacuum step lies 0.26 ± 0.05 V from that of the stack with no layer, for an unknown cause. So the zero of these shifts is unsure by about that much, and those from the blank were mostly more negative than the measured ones.", "threshold_shift_of_all_cells_V": {"mean": -0.314, "standard_error": 0.079, "cells": 126, "mean_from_the_stack_with_no_layer": -0.048}, "r2SCAN": {"vacuum_step_hafnia_less_silica_eV": -1.059, "slab_gap_eV": 4.456, "highest_filled_state_shares": {"Si": 0.0, "O": 0.96, "Hf": 0.02, "Tb": 0.01, "P": 0.01}, "lowest_empty_state_shares": {"Si": 0.0, "O": 0.4, "Hf": 0.59, "Tb": 0.0, "P": 0.0}, "threshold_shift_V": -0.773, "largest_force_left_eV_per_angstrom": 0.438, "dopants": {"P": {"effective_coordination_number": 3.94, "oxygen_bond_angstrom": 1.545, "share_of_its_oxygens_on_Si": 0.25, "share_of_its_oxygens_on_Hf": 0.38}, "Tb": {"effective_coordination_number": 5.47, "oxygen_bond_angstrom": 2.295, "share_of_its_oxygens_on_Si": 0.57, "share_of_its_oxygens_on_Hf": 0.35}}, "Si_O_Si_bridges": 41, "oxygens_on_one_Si": 16, "O_O_bonds": 0}, "structure_from_the_learned_potentials": {"cell_angstrom": [10.5, 10.5, 30.0], "elements": "Si O O O O Si O Si O O O O O O O O Si O O O O Si Si O Si Si Si Si O O O O O O O O O Si O O O Si Si O O O Si O Si Si Si Si O O Si O O O O O O O Si Si O O Si Si O Si O O Hf O O O Hf O O Hf O Hf Hf Hf O O O Hf Hf Hf O O O O O O O O O O O Hf O Hf Hf O O O Hf Hf O Hf O Hf O O O O O Hf Hf O O O O O Hf O O O O Hf Hf O Hf O O O O O O O Hf Hf O O Tb O O O O Tb O O Tb O P Tb O Tb O O O Tb O P", "tags": "1111100110011010000000000111011101111111110010011001101101101011000000012121111111212112121212121221222211211111112122222122211122122111222212221111111111111111111111", "positions_angstrom": [[0.086, 9.302, 11.033], [6.398, 4.284, 11.952], [9.646, 1.674, 13.828], [0.9, 7.927, 11.135], [4.024, 10.474, 10.598], [8.188, 0.898, 7.045], [1.486, 5.811, 5.396], [4.07, 0.56, 12.125], [0.654, 5.692, 12.499], [5.612, 6.841, 7.392], [10.018, 4.666, 8.655], [8.283, 3.37, 10.265], [9.662, 4.271, 13.958], [2.063, 1.444, 8.016], [9.123, 9.078, 10.348], [3.98, 1.221, 6.067], [5.26, 0.381, 6.638], [0.76, 6.857, 7.711], [5.217, 0.581, 8.238], [10.128, 4.132, 6.149], [8.543, 2.496, 7.371], [6.962, 6.324, 8.191], [1.515, 7.2, 6.305], [6.756, 0.891, 6.233], [4.861, 9.972, 9.347], [1.547, 6.5, 11.402], [9.484, 2.342, 10.669], [9.996, 4.298, 20.758], [9.312, 0.175, 6.07], [7.957, 10.188, 13.596], [8.666, 5.538, 11.688], [3.018, 6.427, 12.051], [3.102, 7.544, 6.519], [10.361, 9.889, 12.528], [3.587, 2.062, 12.109], [3.211, 10.008, 13.049], [6.318, 9.42, 9.963], [10.496, 2.971, 13.411], [1.157, 10.306, 10.301], [10.353, 1.789, 9.4], [6.796, 5.524, 9.637], [6.409, 10.307, 14.019], [1.259, 4.335, 6.109], [4.125, 8.691, 8.654], [1.575, 5.653, 10.006], [7.865, 5.227, 7.325], [2.407, 1.551, 6.386], [9.136, 6.852, 13.973], [9.584, 5.662, 13.045], [0.943, 5.465, 8.532], [9.067, 4.085, 7.404], [7.819, 9.156, 9.358], [1.126, 4.153, 18.238], [0.387, 9.993, 7.935], [9.179, 0.443, 12.902], [3.532, 4.31, 19.011], [1.448, 0.438, 5.69], [8.758, 1.118, 11.463], [4.53, 4.395, 13.875], [7.754, 7.709, 8.624], [0.039, 3.016, 11.746], [8.077, 10.421, 8.39], [7.533, 4.706, 10.859], [5.96, 4.958, 13.393], [0.643, 8.482, 5.752], [5.111, 9.277, 6.313], [0.287, 9.986, 6.312], [4.492, 8.036, 7.197], [2.027, 2.975, 5.652], [0.948, 0.635, 8.936], [1.867, 4.512, 7.612], [1.478, 2.998, 13.996], [8.404, 9.739, 23.066], [1.308, 7.785, 19.28], [4.523, 9.732, 24.552], [5.91, 2.599, 20.388], [9.978, 0.91, 20.545], [6.424, 7.958, 18.751], [8.743, 2.945, 21.039], [3.983, 7.672, 16.814], [8.052, 5.813, 17.079], [4.943, 8.104, 20.333], [0.569, 0.977, 24.163], [2.079, 9.758, 19.266], [7.288, 0.99, 22.782], [5.424, 6.475, 16.326], [3.419, 1.013, 19.004], [5.82, 0.985, 24.176], [7.59, 6.295, 19.119], [3.161, 6.223, 23.072], [3.443, 9.701, 20.949], [1.714, 9.725, 24.59], [8.589, 6.3, 20.971], [4.523, 6.226, 24.553], [3.389, 6.234, 20.761], [1.715, 6.222, 24.59], [9.103, 4.419, 19.243], [6.968, 6.238, 24.604], [1.718, 2.724, 24.589], [8.937, 7.892, 18.942], [4.573, 4.482, 22.588], [0.571, 7.975, 24.167], [4.569, 0.98, 22.591], [0.57, 4.475, 24.166], [2.147, 2.701, 19.327], [0.463, 5.682, 20.508], [4.526, 2.734, 24.545], [6.321, 4.577, 18.873], [7.592, 2.917, 19.261], [10.155, 7.798, 20.511], [10.425, 1.706, 16.821], [4.714, 0.956, 20.51], [7.844, 3.02, 17.286], [2.071, 5.863, 19.108], [9.816, 0.989, 22.579], [3.379, 2.707, 20.996], [9.82, 7.984, 22.583], [4.573, 7.974, 22.594], [9.773, 9.738, 24.537], [5.82, 4.485, 24.178], [8.406, 6.238, 23.072], [1.333, 10.062, 17.264], [7.291, 7.986, 22.786], [6.969, 2.736, 24.598], [6.966, 9.736, 24.595], [0.954, 1.057, 19.234], [4.868, 4.561, 20.451], [6.009, 9.9, 20.327], [2.042, 0.975, 22.775], [9.774, 6.233, 24.545], [0.608, 3.047, 20.683], [8.404, 2.739, 23.067], [3.159, 9.726, 23.073], [0.645, 9.673, 20.734], [7.714, 9.617, 18.93], [8.683, 9.637, 20.86], [9.818, 4.487, 22.582], [2.046, 7.974, 22.782], [7.291, 4.492, 22.787], [2.042, 4.474, 22.776], [8.391, 1.076, 19.304], [9.776, 2.735, 24.539], [5.822, 7.982, 24.18], [3.159, 2.726, 23.068], [5.591, 0.32, 12.713], [5.952, 8.852, 14.534], [4.216, 7.912, 13.272], [5.94, 6.58, 13.242], [7.001, 4.762, 14.629], [2.679, 6.387, 17.303], [3.796, 8.521, 18.682], [2.272, 10.192, 15.069], [5.098, 2.271, 16.935], [0.085, 10.214, 15.258], [2.881, 3.94, 12.686], [5.93, 6.319, 20.579], [10.421, 0.169, 16.722], [6.11, 4.279, 16.603], [3.07, 8.173, 15.092], [7.335, 6.996, 15.148], [4.162, 10.487, 16.283], [9.239, 9.993, 17.418], [6.25, 0.902, 15.231], [9.741, 3.94, 17.012], [6.295, 0.138, 17.644], [5.422, 0.827, 16.593]]}, "structure_after_r2SCAN": {"cell_angstrom": [10.5, 10.5, 30.0], "elements": "Si O O O O Si O Si O O O O O O O O Si O O O O Si Si O Si Si Si Si O O O O O O O O O Si O O O Si Si O O O Si O Si Si Si Si O O Si O O O O O O O Si Si O O Si Si O Si O O Hf O O O Hf O O Hf O Hf Hf Hf O O O Hf Hf Hf O O O O O O O O O O O Hf O Hf Hf O O O Hf Hf O Hf O Hf O O O O O Hf Hf O O O O O Hf O O O O Hf Hf O Hf O O O O O O O Hf Hf O O Tb O O O O Tb O O Tb O P Tb O Tb O O O Tb O P", "tags": "1111100110011010000000000111011101111111110010011001101101101011000000012121111111212112121212121221222211211111112122222122211122122111222212221111111111111111111111", "positions_angstrom": [[0.016, 9.372, 11.072], [6.173, 4.197, 11.776], [8.932, 2.017, 13.599], [0.847, 7.998, 11.244], [3.865, 10.533, 10.425], [8.188, 0.898, 7.045], [1.486, 5.811, 5.396], [3.712, 0.645, 11.915], [0.383, 5.737, 12.453], [5.612, 6.841, 7.392], [10.018, 4.666, 8.655], [8.179, 3.293, 10.206], [9.506, 4.425, 14.008], [2.063, 1.444, 8.016], [9.088, 9.038, 10.373], [3.98, 1.221, 6.067], [5.26, 0.381, 6.638], [0.76, 6.857, 7.711], [5.217, 0.581, 8.238], [10.128, 4.132, 6.149], [8.543, 2.496, 7.371], [6.962, 6.324, 8.191], [1.515, 7.2, 6.305], [6.756, 0.891, 6.233], [4.861, 9.972, 9.347], [1.365, 6.507, 11.416], [9.4, 2.281, 10.643], [8.869, 4.647, 20.208], [9.312, 0.175, 6.07], [7.502, 10.282, 13.347], [8.43, 5.474, 11.677], [2.78, 6.279, 12.116], [3.102, 7.544, 6.519], [10.283, 9.99, 12.578], [3.062, 2.096, 11.832], [2.924, 10.037, 12.804], [6.302, 9.437, 9.982], [10.13, 3.027, 13.377], [1.108, 10.322, 10.317], [10.354, 1.806, 9.392], [6.723, 5.493, 9.58], [5.969, 10.55, 13.773], [1.259, 4.335, 6.109], [4.125, 8.691, 8.654], [1.483, 5.695, 10.017], [7.865, 5.227, 7.325], [2.407, 1.551, 6.386], [8.836, 6.97, 13.867], [9.332, 5.754, 13.001], [0.943, 5.465, 8.532], [9.067, 4.085, 7.404], [7.801, 9.16, 9.368], [0.048, 4.545, 17.637], [0.387, 9.993, 7.935], [8.938, 0.461, 13.043], [2.411, 4.561, 18.548], [1.448, 0.438, 5.69], [8.784, 0.994, 11.397], [4.312, 4.433, 13.705], [7.754, 7.709, 8.624], [-0.15, 3.115, 11.731], [8.077, 10.421, 8.39], [7.389, 4.608, 10.777], [5.71, 5.033, 13.096], [0.643, 8.482, 5.752], [5.111, 9.277, 6.313], [0.287, 9.986, 6.312], [4.492, 8.036, 7.197], [2.027, 2.975, 5.652], [0.948, 0.635, 8.936], [1.867, 4.512, 7.612], [1.092, 2.681, 13.96], [7.276, 10.056, 22.514], [0.168, 8.073, 18.616], [3.395, 10.049, 24.0], [4.789, 2.915, 19.834], [8.897, 1.238, 20.014], [5.193, 8.237, 18.001], [7.62, 3.24, 20.489], [3.38, 8.069, 16.495], [7.063, 6.162, 16.662], [3.762, 8.412, 19.851], [-0.559, 1.294, 23.611], [0.963, 10.065, 18.703], [6.161, 1.307, 22.231], [4.58, 6.866, 15.414], [2.309, 1.351, 18.415], [4.693, 1.302, 23.625], [6.478, 6.595, 18.6], [2.033, 6.54, 22.52], [2.298, 10.054, 20.42], [0.586, 10.042, 24.038], [7.494, 6.586, 20.429], [3.395, 6.543, 24.002], [2.283, 6.58, 20.21], [0.588, 6.539, 24.039], [7.963, 4.751, 18.724], [5.84, 6.555, 24.052], [0.59, 3.04, 24.038], [7.74, 8.256, 18.475], [3.445, 4.799, 22.037], [-0.557, 8.292, 23.616], [3.441, 1.297, 22.039], [-0.558, 4.792, 23.614], [1.012, 3.023, 18.76], [-0.631, 6.016, 19.971], [3.398, 3.051, 23.994], [5.205, 4.895, 18.31], [6.489, 3.213, 18.708], [9.075, 8.075, 19.958], [9.363, 2.0, 16.286], [3.584, 1.268, 19.926], [6.761, 3.331, 16.762], [1.03, 6.19, 18.518], [8.688, 1.306, 22.027], [2.241, 2.947, 20.448], [8.693, 8.3, 22.032], [3.446, 8.291, 22.042], [8.646, 10.055, 23.985], [4.692, 4.802, 23.627], [7.278, 6.555, 22.52], [0.29, 10.379, 16.685], [6.163, 8.303, 22.234], [5.841, 3.053, 24.047], [5.838, 10.053, 24.044], [-0.152, 1.356, 18.688], [3.776, 4.864, 19.907], [4.901, 10.134, 19.851], [0.914, 1.292, 22.223], [8.647, 6.55, 23.993], [-0.523, 3.387, 20.099], [7.276, 3.056, 22.516], [2.031, 10.043, 22.521], [-0.485, 9.944, 20.157], [6.577, 9.98, 18.499], [7.547, 10.007, 20.351], [8.69, 4.804, 22.031], [0.919, 8.29, 22.23], [6.163, 4.808, 22.236], [0.915, 4.791, 22.225], [7.37, 1.387, 18.729], [8.649, 3.052, 23.987], [4.694, 8.299, 23.629], [2.031, 3.043, 22.516], [5.234, 0.729, 12.512], [5.463, 9.092, 14.223], [3.787, 7.862, 13.332], [5.654, 6.638, 12.84], [6.716, 4.944, 14.384], [2.217, 6.65, 17.012], [2.69, 8.966, 18.22], [1.482, 10.404, 14.514], [4.096, 2.607, 16.177], [-0.893, 10.491, 14.705], [2.499, 3.89, 12.694], [4.826, 6.659, 20.014], [9.389, 0.482, 16.201], [5.114, 4.632, 15.978], [2.281, 8.455, 14.873], [6.843, 7.296, 14.734], [3.422, 10.705, 15.756], [8.191, 10.262, 16.812], [5.708, 1.067, 15.046], [8.62, 4.292, 16.349], [5.182, 0.733, 17.453], [4.551, 1.175, 16.123]]}, "notes_on_the_results": {"known_limit": "Where our DFT code holds a lanthanide's 4f shell in the core, it uses pslibrary's PAW files with an added f projector. That projector was set by agreement with VASP, so a repeat in VASP isn't wholly independent. "}, "run_times": ["melt and quench of 2 cells with the learned potential PET-MAD, 64 runs (166 atoms): 2,420 to 5,360 s each on 4 vCPUs (AMD EPYC, Intel Xeon).", "r²SCAN relaxation in our DFT code, 128 runs (166 atoms): 146 to 1,028 s each on 16 vCPUs (AMD EPYC, Intel Xeon).", "HSE06 single point in our DFT code, 4 runs (166 atoms): 544 to 955 s each on 16 vCPUs (AMD EPYC, Intel Xeon)."]}